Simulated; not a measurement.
{"formula": "SrNi5P3", "space_group": "Cmcm", "property": "vacancy", "of": {"defect": "Sr vacancy", "charge": 0}, "method": {"name": "r²SCAN supercell, relaxed in a fixed cell", "program": "dft", "known_error": "In 25 pure metals the vacancy's energy was 0.3 eV from the measured one on average and up to 1.1 eV off; no alloy or metallic compound was checked, and of magnetic compounds only two oxides, whose O vacancies were 0.3 and 0.9 eV too high."}, "notes": ["It is in a supercell of 90 atoms that repeats every 10.7 Å.", "In the compound the chemical potential of Sr is at most its element's, and wherever it is lower, the vacancy costs less by as much."], "values": {"formation_energy_with_its_atom_put_in_its_element_eV": 3.32, "the_same_with_no_atom_moved_eV": 3.46, "element_as": "fcc Sr (space group Fm-3m, ferromagnetic in r²SCAN, unlike the real metal; the moments lower that metal by about 8 meV per Sr atom)", "change_of_net_moment_muB": 0.0}, "structure": {"cell": {"a": 3.587, "b": 11.677, "c": 11.522}, "sites": [["Sr", "4c", 0, 0.1627, 0.25], ["Ni", "4a", 0, 0, 0], ["Ni", "8f", 0, 0.1975, 0.5676], ["Ni", "8f", 0, 0.4506, 0.1449], ["P", "4c", 0, 0.8855, 0.25], ["P", "8f", 0, 0.381, 0.5365]], "relaxed_in": "r²SCAN", "starting_structure": "a calculated one from the Materials Project"}, "ground_state": {"method": "r²SCAN", "program": "dft", "energy_above_hull_meV_per_atom": 0, "magnetic_order": "none"}, "notes_on_the_results": {"notes": ["Relaxing moves the nearest atoms: 7 P by 0.04 Å inwards on average; 14 Ni by under 0.01 Å on average; 2 Sr by 0.11 Å inwards.", "A learned potential (PET-OMat) gave DFT its first guess, and found no other low minimum by pushing the atoms around this vacancy."]}, "run_times": {"this_property": ["The learned potential PET-OMat, relaxations of a supercell with a vacancy (89 atoms, 1 defect position): 38 s on 16 vCPUs (Intel Xeon).", "r²SCAN relaxation in a fixed cell, 2 runs (16 k-points, 4 steps): 41 s (89 atoms) and 81 s (90 atoms) on 16 vCPUs (Intel Xeon).", "r²SCAN single point, 5 runs: from 38 s (18 atoms, 640 k-points) to 4.6 min (89 atoms, 128 k-points) on 16 vCPUs, summing to 11 min.", "r²SCAN single point (18 atoms, 80 k-points): 23 s on 4 vCPUs (Intel Xeon).", "Together these used 3.8 vCPU-hours.", "Its runs, timed or not, include those on the perfect crystal, but not any shared ones behind its element's energy."]}}